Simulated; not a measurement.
{"formula": "DyNiSb", "space_group": "F-43m", "property": "the gap and the moments in HISS, a hybrid with two range separations", "method": {"name": "a middle-range hybrid, starting from the crystal as relaxed in r²SCAN", "program": "dft", "run_in": "HISS", "in_general": "HISS has exact exchange only at middle range (Lucero et al., 2012). Spin–orbit coupling and zero-point motion are left out. Allowing for those, in our tests it usually beat HSE06 in main-group semiconductors above 1.5 eV (tetrahedral ones mostly within 0.3), copper and silver halides, and wide-gap ionic crystals, though there it stays too narrow. Narrower gaps were too wide, and transition-metal oxides' by up to 3 eV. The DFT code gives the levels and the moments, and our own scripts find the band edges among them.", "caveats": ["The 4f electrons of Dy are held in the core, so these bands lack their levels, some of which may really lie inside a gap.", "The authors of HISS fitted its three parameters partly to the band gaps of a small set of solids, and this crystal may have been among them.", "Our PAW files hold the 4f electrons of Dy in the core, as those of a trivalent ion, so its 4f moments and levels are left out unless a method treats that shell by name."]}, "notes": ["The DFT code calculated the crystal as relaxed in r²SCAN, with no atom moved, in HISS, which has exact exchange only at middle range, on PBE: at most 36%, where two electrons are 0.8 Å apart, and none where they meet or are far apart.", "The 4f electrons of Dy are held in the core, so these bands lack their levels, some of which may really lie inside a gap."], "values": {"band_gap_by_HISS_in_eV": 0.44, "excess_of_the_least_direct_gap_over_the_band_gap_by_HISS_in_eV": 1.2}, "structure": {"cell": {"a": 6.309}, "sites": [["Dy", "4a", 0, 0, 0], ["Ni", "4c", 0.25, 0.25, 0.25], ["Sb", "4b", 0.5, 0.5, 0.5]], "relaxed_in": "r²SCAN", "starting_structure": "a measured one from the Crystallography Open Database"}, "notes_on_the_results": {"notes": ["Band gap (HISS): 0.44 eV, indirect, from Γ to X. The least direct gap is 1.64 eV, at a point near k = (0.17, 0.06, 0). r²SCAN's own gap is 0.42 eV, and its least direct gap is 1.33 eV. Here k is in the reciprocal axes of the conventional cell."]}, "run_times": {"this_calculation": ["HISS single point with band energies (3 atoms, 6×6×6 k-mesh, bands at 1 k-point): 14 s on 16 vCPUs (AMD EPYC)."]}}